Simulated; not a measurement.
{"formula": "CsCuNpSe3", "space_group": "Cmcm", "property": "effective masses", "method": {"name": "r²SCAN+rVV10 without spin–orbit coupling or phonons, as the bare bands' conductivity masses, averaged over each edge's carriers at 300 K", "program": "The DFT code and BoltzTraP2 26.3.1", "known_error": "We have no test on magnets or on bands as narrow as its electrons', whose masses depend strongly on the functional, and whose real carriers often hop as small polarons."}, "notes": ["A carrier's mass is the harmonic mean over directions.", "The distance to the next band is the least at one k-point, among the states within 0.1 eV of the edge.", "The moments are held in their order, which a real crystal may have lost at 300 K. Another order, even of nearly the same energy, can halve or double a heavy mass.", "In reality an actinide's 5f bands are much changed by spin–orbit coupling and by correlation, which are left out, so the figures for any edge that is made of them are only a rough guide.", "Coordinates of k are in the reciprocal axes of the conventional cell.", "The remaining notes are on the crystal's structure and ground state.", "A partly filled 5f shell has several states in r²SCAN, and a calculation can end in one that is up to 0.1 eV per atom above the lowest, with another gap and another ranking of the magnetic orders.", "The ground state's moments on neptunium are the spins alone, without the orbital moments that spin–orbit coupling brings. The real moments on neptunium, and their order, may be quite different, or they may vanish.", "r²SCAN puts the filled 5f levels of neptunium too high and the empty ones too low, so the real gap may be much wider than r²SCAN's.", "r²SCAN+rVV10 can choose the wrong magnetic order, or give one to a crystal that really has none."], "caution": "Some of these results are doubtful; see the notes after them.", "structure": {"cell": {"a": 4.121, "b": 15.676, "c": 10.689}, "sites": [["Cs", "4c", 0, 0.2586, 0.25], ["Cu", "4c", 0, 0.5349, 0.25], ["Np", "4a", 0, 0, 0], ["Se", "4c", 0, 0.9453, 0.25], ["Se", "8f", 0, 0.3821, 0.5589]], "relaxed_in": "r²SCAN+rVV10", "starting_structure": "a calculated one from the Open Quantum Materials Database"}, "values": {"electron_mass_mₑ": 4.0, "electron_masses_by_direction_mₑ": {"along a": 2.1, "along c": 4.2, "along b": 47}, "electron_density_of_states_mass_mₑ": 5.6, "effective_density_of_conduction_states_at_300_K_per_cm3": 3.3e+20, "conduction_bottom_at": "near k = (0.48, 0, 0.5)", "distance_to_the_next_conduction_band_of_its_spin_eV": 0.0, "hole_mass_mₑ": 1.6, "hole_masses_by_direction_mₑ": {"along a": 0.75, "along c": 1.8, "along b": 36}, "hole_density_of_states_mass_mₑ": 3.8, "effective_density_of_valence_states_at_300_K_per_cm3": 1.9e+20, "valence_top_at": "Γ", "distance_to_the_next_valence_band_of_its_spin_eV": 0.02}, "ground_state": {"method": "r²SCAN+rVV10", "program": "dft", "energy_above_hull_meV_per_atom": 0, "magnetic_order": "antiferromagnetic"}, "notes_on_the_results": {"notes": ["The gap of these bands, 0.91 eV, is well under HSE06's, 1.83, so their edges may be other states than the real ones, or have other shapes."]}, "run_times": {"this_property": ["r²SCAN+rVV10 single point with band energies, 5 runs (12 atoms, 120 k-points, spin-polarised): from 2.0 min (bands at 50 k-points) to 6.4 min (bands at 320 k-points) on 16 vCPUs (Intel Xeon), summing to 22 min.", "BoltzTraP2, band interpolation and Boltzmann transport (12 atoms, 16 bands, 557 irreducible k-points): 6 s on 4 vCPUs (AMD EPYC).", "Together these used 5.9 vCPU-hours."]}}